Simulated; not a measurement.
{"formula": "Pd2Pt12B5", "space_group": "C2/m", "property": "electric field gradients and quadrupole couplings", "method": {"name": "r²SCAN", "program": "our DFT code", "known_error": "These runs use's own PAW data, which differ from the ground state's."}, "notes": ["The gradients are for atoms at rest. Vzz is the tensor's principal value of largest size. A coupling is the size of eQVzz/h, for the isotope's tabulated quadrupole moment Q (Stone, IAEA, INDC(NDS)-0833, 2021). A site's number counts its element's sites in the structure's order.", "Spin–orbit coupling is left out, which can move the gradients at and beside Pt. In our tests it moved some heavy elements' by next to nothing, and Bi's in Bi₂Se₃ by over half."], "caution": "Some of these results are doubtful; see the notes after them.", "structure": {"cell": {"a": 11.275, "b": 5.508, "c": 8.45, "beta": 96.21}, "sites": [["Pd", "4g", 0, 0.2525, 0], ["Pt", "4i", 0.0635, 0, 0.7357], ["Pt", "4i", 0.4341, 0, 0.2789], ["Pt", "8j", 0.1334, 0.2532, 0.4357], ["Pt", "8j", 0.2271, 0.2489, 0.152], ["B", "2c", 0, 0, 0.5], ["B", "4i", 0.2724, 0, 0.3854], ["B", "4i", 0.3463, 0, 0.0307]], "relaxed_in": "r²SCAN", "starting_structure": "a calculated one from the Alexandria database"}, "values": {"sites": {"Pd": {"Vzz_1e21_V_per_m2": -3.04, "asymmetry": 0.88, "isotope": "105Pd", "quadrupole_coupling_size_MHz": 48.6, "highest_NQR_line_MHz": 13.1}, "Pt1": {"Vzz_1e21_V_per_m2": -8.26, "asymmetry": 0.79, "Vzz_axis": "along b"}, "Pt2": {"Vzz_1e21_V_per_m2": 11.6, "asymmetry": 0.51, "Vzz_axis": "towards a neighbouring B"}, "Pt3": {"Vzz_1e21_V_per_m2": 8.65, "asymmetry": 0.58, "Vzz_axis": "at 45° to its shortest bond (to B)"}, "Pt4": {"Vzz_1e21_V_per_m2": -7.73, "asymmetry": 0.4, "Vzz_axis": "at 30° to its shortest bond (to B)"}, "B1": {"Vzz_1e21_V_per_m2": -0.79, "asymmetry": 0.72, "isotope": "11B", "quadrupole_coupling_size_MHz": 0.779, "highest_NQR_line_MHz": 0.422}, "B2": {"Vzz_1e21_V_per_m2": -0.5, "asymmetry": 0.26, "isotope": "11B", "quadrupole_coupling_size_MHz": 0.493, "highest_NQR_line_MHz": 0.249}, "B3": {"Vzz_1e21_V_per_m2": 0.28, "asymmetry": 0.93, "isotope": "11B", "quadrupole_coupling_size_MHz": 0.274, "highest_NQR_line_MHz": 0.155}}}, "ground_state": {"method": "r²SCAN", "program": "our DFT code", "energy_above_hull_meV_per_atom": 55, "magnetic_order": "none"}, "notes_on_the_results": {"notes": ["At Pt1, a coarser mesh of k-points changes the gradient by 6%.", "By Löwdin's projections in our DFT code, Pt1's d orbitals hold 9.00 electrons, and dxy + dx²−y² − (dxz + dyz)/2 − dz² is −0.02, with z along the axis of Vzz; Pt2's d orbitals hold 8.90 electrons, and dxy + dx²−y² − (dxz + dyz)/2 − dz² is +0.09, with z along the axis of Vzz; Pt3's d orbitals hold 8.84 electrons, and dxy + dx²−y² − (dxz + dyz)/2 − dz² is −0.08, with z along the axis of Vzz. These counts move charge from anions to cations, so they compare only between sites with like neighbours, and to about 0.03 electron. A positive imbalance makes Vzz more positive, but uneven p orbitals, which aren't counted, often outweigh it.", "The gradient at Pd, Pt1, Pt2, Pt3 and Pt4 is what is left of large parts that cancel. In our repeats of gradients over 0.3 × 10²¹ V/m² that passed our other checks, our DFT code's and VASP's sizes differed by over a quarter at 3 of 36 sites of Pd.", "At Pd, B1, B2 and B3, a coarser mesh of k-points may change the gradient by up to a quarter, or by 0.04 × 10²¹ V/m² where it is small.", "We haven't compared a gradient at Pt1, Pt2, Pt3 and Pt4 with measurement, so the known error doesn't cover it.", "Where the asymmetry is near 1, Vzz's sign and axis say little."]}, "run_times": {"this_property": ["Our DFT code, r²SCAN single point with electric field gradients (19 atoms, 768 k-points): 43 s on 16 vCPUs (Intel Xeon).", "Our DFT code, r²SCAN single point with electric field gradients on a coarser k-mesh as a check (19 atoms, 360 k-points): 90 s on 4 vCPUs (Intel Xeon).", "Our DFT code, r²SCAN single point (19 atoms, 360 k-points): 57 s on 16 vCPUs (Intel Xeon).", "Together these used 33 vCPU-minutes."]}}